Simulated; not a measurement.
{"formula": "Ti4Nb4Zn", "space_group": "I4/mmm", "property": "relaxed structure and formation energy", "method": {"name": "r²SCAN", "program": "dft", "known_error": "On alloys and other crystals with few anions or none in our tests, it missed measured formation enthalpies by 0.05 eV per atom and volumes by 1.5% on average. Its competing phases and elements may have used any of our builds. Put on one zero, their energies agreed within 0.13 meV per atom in nine of ten, but about one magnetic run in fifty ended in another state."}, "notes": ["A learned potential took the relaxation's first steps, and DFT finished it. No distortion of lower symmetry was looked for, except any that an order of spins or orbitals brings, so the crystal may be unstable against one.", "The hull is built from a list of measured and predicted phases of these elements, in the same method. Most of those were relaxed by a learned potential and then loosely by DFT, which in a few left the potential's cell as it was.", "In our tests the cohesive energies of 22 transition metals missed by 0.4 eV per atom on average, and a compound carries its elements' errors in proportion.", "The states at the Fermi level are averaged over about 0.1 eV.", "The formation energy is relative to ω-Ti (lower in r²SCAN than its usual form), bcc Nb and hcp Zn.", "Our list of phases has no other structure of this formula, so none was compared."], "structure": {"cell": {"a": 9.448, "c": 3.419}, "sites": [["Ti", "8h", 0.3362, 0.3362, 0], ["Nb", "8i", 0.33, 0, 0], ["Zn", "2a", 0, 0, 0]], "relaxed_in": "r²SCAN", "before_relaxation": {"source": "a calculated one from the Alexandria database", "space_group": "I4/mmm", "cell": {"a": 9.466, "c": 3.449}, "sites": [["Ti", "8h", 0.3359, 0.3359, 0], ["Nb", "8i", 0.3296, 0, 0], ["Zn", "2a", 0, 0, 0]]}}, "values": {"formation_energy_eV_per_atom": -0.033, "energy_above_hull_meV_per_atom": 27, "cohesive_energy_eV_per_atom": 5.14, "band_gap_eV": 0.0, "states_at_fermi_level_per_eV_per_atom": 1.2, "unenhanced_sommerfeld_coefficient_mJ_per_K2_per_mol_of_atoms": 2.82, "density_g_per_cm3": 6.84, "volume_Å3_per_atom": 16.95, "magnetic_order": "none", "dimensions_of_bonding": 3, "is_polar": false, "nearest_neighbours_Å": {"Ti–Zn": 2.78, "Ti–Nb": 2.79}, "neighbours": {"Ti": "2 Zn at 2.78 Å, 6 Nb (4 at 2.79 and 2 at 3.18 Å) and 6 Ti (2 at 2.87, 2 at 3.10 and 2 at 3.42 Å)", "Nb": "6 Ti (4 at 2.79 and 2 at 3.18 Å), 7 Nb (4 at 2.84, 1 at 3.21 and 2 at 3.42 Å) and 1 Zn at 3.12 Å", "Zn": "8 Ti at 2.78 Å and 4 Nb at 3.12 Å"}, "shortest_distances_of_other_pairs_Å": {"Zn–Zn": 3.42}, "lowest_mixture_of_other_formulas": [{"formula": "Nb", "share_of_atoms": 0.444}, {"formula": "Ti2Zn", "space_group": "I4/mmm", "share_of_atoms": 0.333, "formation_energy_eV_per_atom": -0.18, "structure_is_from": "the Materials Project"}, {"formula": "Ti", "share_of_atoms": 0.222}], "energy_above_that_mixture_meV_per_atom": 27}, "notes_on_the_results": {"notes": ["No lower state came from starting with parallel or opposed spins."]}, "run_times": {"relaxation_and_ground_state": ["The learned potential PET-MAD, first guess at the structure, which DFT may not use (9 atoms): 12 s on 4 vCPUs (AMD EPYC).", "r²SCAN single point, 11 runs (9 atoms): from 11 s (375 k-points, light settings) to 42 s (375 k-points, spin-polarised, light settings) on 4 vCPUs (AMD EPYC), summing to 3.5 min.", "r²SCAN single point, 8 runs (spin-polarised, light settings): from 11 s (18 atoms, 162 k-points) to 48 s (18 atoms, 192 k-points) on 16 vCPUs (AMD EPYC), summing to 2.6 min.", "r²SCAN relaxation (9 atoms, 375 k-points, 7 steps): 12 s on 16 vCPUs (Intel Xeon).", "r²SCAN single point with band energies (9 atoms, 375 k-points, bands at 150 k-points): 8 s on 16 vCPUs (AMD EPYC).", "Together these used 62 vCPU-minutes."]}}